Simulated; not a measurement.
{"fragment": "SiHCl", "formula": "SiHCl", "face": "Ir(111)", "about": "Part of a network of reactions for the thermal atomic layer deposition of Ir on itself. The slab was cut from the crystal at rev-vdW-DF2's lattice (a = 3.859 Å), and is 11.1 Å thick, with its lowest 67% of atoms held. In rev-vdW-DF2's tests of this slab with Cl, CO and an adatom, a finer k-mesh than the energies' moved an energy of adsorption by up to 0.02 eV (1.0%), a wider cell (where the site was the same) by 0.05 eV (2.3%), and more held layers by 0.06 eV (2.9%), where the percentages are of those energies' mean size.", "method": "Plane-wave PAW DFT. rev-vdW-DF2 made the structures and vibrations, from starts that learned potentials proposed, and r²SCAN+rVV10, optB88-vdW and RPBE are single points on those structures. optB88-vdW is close kin to rev-vdW-DF2, so their agreement shows little, and RPBE has no dispersion, so it binds large fragments too weakly. A star marks what is adsorbed. Each fragment is alone in its cell on a clean face, where a film that grows is crowded and rough. Energies are electronic, with no zero-point energy unless they say so. The slab is Ir96, with its lowest 64 atoms held, in a cell of 1.03 nm² by 27.5 Å, with a dipole correction. Its k-mesh is 2×2 shifted for structures and 3×3 shifted for energies, which are extrapolated from a Gaussian smearing of 0.2 eV. Each energy had a search for lower electronic states. rev-vdW-DF2's also tested for a magnet, and the other methods have spin only where it found one. Free molecules and solids were relaxed in rev-vdW-DF2 too, in cells and meshes of their own, and each method has one cutoff for them and the slab. Atoms count as bonded within 1.22 times the sum of their covalent radii plus 0.1 Å, and hollows of different stacking aren't told apart. Wavenumbers are with the slab held still, so by the reduced mass the stretch of a bond to one of its atoms is too low, by up to about half where that atom is much the lighter.", "search": "The learned potential PET-MAD relaxed 40 starts, which were made by docking it at random sites. It then tried 16 changes to the lowest. Another learned potential relaxed 96 more starts. DFT relaxed 1 of the proposed structures.", "known_errors": ["Against 9 binding energies of H, O and small molecules on Ru, Rh and Ir, derived from measurements, the mean absolute error was 0.33 eV (29% of the mean size) in rev-vdW-DF2, 0.49 (43%) in r²SCAN+rVV10, 0.33 (29%) in optB88-vdW and 0.29 (25%) in RPBE. In rev-vdW-DF2, all of them were too strong. RPBE's error is mostly that of NH₃ and two alkanes, which it binds too weakly or not at all. In rev-vdW-DF2, 7 differences between them of over 0.2 eV (0.61 on average) were 25% off, and 100% had the right sign. So rev-vdW-DF2 missed our pass mark (0.2 eV and 25%, with differences under 50% off and 85% right in sign). Trends between faces are barely tested. No measured case had a halogen, a precursor or a large ligand, or was on Mo or a compound.", "A random 75 early fragments were searched again, about three times as hard and from another seed. In rev-vdW-DF2 that found a state over 0.1 eV lower (3% of a mean formation energy) in 6 of them, by at most 0.8 eV. The larger ones among them had had about 50 to 65 starts on PET-MAD, where later ones have 112."], "first_starts_that_became_something_else_on_PET-MAD": {"SiCl* + H*": 26, "Cl* + H* + Si*": 5, "SiH* + Cl*": 1}, "formation_energy_eV": {"reaction": "SiH4(g) + HCl(g) → SiHCl* + 2 H2(g)", "rev-vdW-DF2": -2.83, "r²SCAN+rVV10": -3.15, "optB88-vdW": -2.75, "RPBE": -1.99, "range": "1.16 eV, 43% of their mean size (0.40 eV without RPBE)", "signs": "agree"}, "in_rev-vdW-DF2": {"bonded": "Si to 3 Ir; Cl to 1 Ir", "bonds_to_the_slab_Å": {"Si1–Ir(s)": [2.33, 2.33, 2.95], "Cl3–Ir(s)": [2.54]}, "own_bonds_Å": {"Si1–H2": 1.49, "Si1–Cl3": 2.21}, "bader_charge_e": 0.82, "bader_charges_e": {"Si1": 2.01, "H2": -0.6, "Cl3": -0.59}, "work_function_eV": {"clean": 5.75, "with_it": 5.41}, "d_band_centre_of_the_bonded_atoms_when_clean_eV": -2.13, "largest_move_of_a_slab_atom_Å": 0.1, "wavenumbers_cm-1": "86 92 146 249 334 399 499 700 2134", "structure_Å": "Si1 0.00 0.00 1.91; H2 -0.61 0.37 3.22; Cl3 1.82 -1.05 2.60; Ir(s) -0.83 -1.16 0.08; Ir(s) 1.99 -1.15 0.07; Ir(s) 0.59 1.30 0.08"}, "run_times": ["a search for a fragment's poses with the learned potential PET-MAD (99 atoms): 181 s on 16 vCPUs (AMD EPYC).", "relaxations with a learned potential, and not DFT (99 atoms): 9 s on one shared H100.", "rev-vdW-DF2 relaxation of a slab, 2 runs (96 to 99 atoms): 58 to 91 s each on 16 vCPUs (AMD EPYC).", "rev-vdW-DF2 single point on a slab, with a search for lower electronic states, 3 runs (96 to 99 atoms): 30 to 616 s each on 16 vCPUs (AMD EPYC, Intel Xeon).", "r²SCAN+rVV10 single point on a slab, with a search for lower electronic states, 2 runs (96 to 99 atoms): 206 to 272 s each on 16 vCPUs (AMD EPYC).", "optB88-vdW single point on a slab, with a search for lower electronic states, 2 runs (96 to 99 atoms): 52 to 81 s each on 16 vCPUs (AMD EPYC, Intel Xeon).", "RPBE single point on a slab, with a search for lower electronic states, 2 runs (96 to 99 atoms): 39 to 79 s each on 16 vCPUs (AMD EPYC).", "rev-vdW-DF2 force constants of an adsorbate by finite differences in the DFT code (99 atoms): 775 s on 16 vCPUs (Intel Xeon)."]}